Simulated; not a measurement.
{"formula": "CaSmCuO3Cl", "space_group": "P4/nmm", "property": "effective masses", "method": {"name": "r²SCAN without spin–orbit coupling or phonons, as the bare bands' conductivity masses, averaged over each edge's carriers at 300 K", "program": "Our DFT code and BoltzTraP2 26.3.1", "known_error": "We have no test on magnets, whose masses depend strongly on the functional."}, "notes": ["A carrier's mass is the harmonic mean over directions.", "The distance to the next band is the least at one k-point, among the states within 0.1 eV of the edge.", "Real 4f levels, which are left out, can lie within the gap, and then take the place of a band edge.", "The moments are held in their order, which a real crystal may have lost at 300 K. Another order, even of nearly the same energy, can halve or double a heavy mass.", "Values are capped at 50 mₑ. A heavier mass is only rough, and the interpolation's noise can make it far too light.", "The remaining notes are on the crystal's structure and ground state.", "Sm is calculated as trivalent, with its 4f electrons held in the core, so their moment and levels are left out. Its PAW file is pslibrary's, regenerated with an added f projector that was set by agreement with VASP.", "Sm's empty 4f level may really lie below the conduction band, and narrow the gap.", "r²SCAN can choose the wrong magnetic order, or give one to a crystal that really has none."], "caution": "Some of these results are doubtful; see the notes after them.", "values": {"electron_mass_mₑ": 1.1, "electron_masses_by_direction_mₑ": {"in the ab plane": 0.7, "along c": "over 50"}, "electron_density_of_states_mass_mₑ": 2.7, "effective_density_of_conduction_states_at_300_K_per_cm3": 1.1e+20, "distance_to_the_next_conduction_band_of_its_spin_eV": 0.0, "hole_mass_mₑ": 0.54, "hole_masses_by_direction_mₑ": {"in the ab plane": 0.36, "along c": "over 50"}, "hole_density_of_states_mass_mₑ": 2.6, "effective_density_of_valence_states_at_300_K_per_cm3": 1e+20, "distance_to_the_next_valence_band_of_its_spin_eV": 0.0}, "structure": {"origin_choice": 2, "cell": {"a": 3.884, "c": 13.522}, "sites": [["Ca", "2c", 0.25, 0.25, 0.3367], ["Sm", "2c", 0.25, 0.25, 0.0894], ["Cu", "2c", 0.25, 0.25, 0.7778], ["O", "2a", 0.75, 0.25, 0], ["O", "4f", 0.75, 0.25, 0.2244], ["Cl", "2c", 0.25, 0.25, 0.5764]], "relaxed_in": "r²SCAN", "starting_structure": "a calculated one from the Materials Project"}, "ground_state": {"method": "r²SCAN", "program": "our DFT code", "energy_above_hull_meV_per_atom": 0, "magnetic_order_without_4f_moments": "antiferromagnetic"}, "notes_on_the_results": {"notes": ["Electrons: 0.70 mₑ in the ab plane and 2500 along c, with a harmonic mean of 1.05. Their density-of-states mass, with all bands and valleys, is 2.69 mₑ. Two bands of one spin meet at the edge.", "Holes: 0.36 mₑ in the ab plane and 4400 along c, with a harmonic mean of 0.54. Their density-of-states mass, with all bands and valleys, is 2.57 mₑ. At the edge's own wavevector, the next band of its spin lies 0.01 eV lower. Among the states within 0.1 eV of the edge, that vertical distance falls to zero.", "The gap of these bands, 0.53 eV, is well under HSE06's, 2.75, but HSE06 can overstate the gaps of such compounds, so either may be the nearer.", "The magnetic cell is twice as large as the crystal's primitive cell. That folds the bands, so the next band can be the same one, brought from another wavevector.", "The remaining notes are on the crystal's structure and ground state.", "Without a U, the gap in r²SCAN of a compound with moments on an open d shell can be several times too narrow."]}, "run_times": {"this_property": ["Our DFT code, r²SCAN single point with band energies, 7 runs (28 atoms, 100 k-points, spin-polarised): from 17 s (bands at 2 k-points) to 4.1 min (bands at 320 k-points) on 16 vCPUs, summing to 11 min.", "BoltzTraP2, band interpolation and Boltzmann transport (28 atoms, 8 bands, 656 irreducible k-points): 13 s on 4 vCPUs (AMD EPYC).", "Together these used 3.0 vCPU-hours."]}}